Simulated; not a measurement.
{"formula": "CoMn2O6", "space_group": "C2/m", "property": "effective masses", "method": {"name": "r²SCAN+U+rVV10 without spin–orbit coupling or phonons, as the bare bands' conductivity masses, averaged over each edge's carriers at 300 K", "program": "The DFT code and BoltzTraP2 26.3.1", "known_error": "We have no test on magnets, whose masses depend strongly on the functional and the U."}, "notes": ["A carrier's mass is the harmonic mean over directions.", "The distance to the next band is the least at one k-point, among the states within 0.1 eV of the edge.", "A density-of-states mass is that of one band with both spins which would hold as many carriers.", "The moments are held in their order, which a real crystal may have lost at 300 K. Another order, even of nearly the same energy, can halve or double a heavy mass.", "These masses can depend strongly on the U, and with the same U two codes differed by a quarter in one of our tests. Real carriers in such a crystal may hop as small polarons, which are left out.", "Coordinates of k are in the reciprocal axes of the conventional cell.", "The remaining notes are on the crystal's structure and ground state.", "In our tests on oxides, the gap in r²SCAN with a U missed measured ones by 0.5 eV on average, and was about as often too wide as too narrow.", "r²SCAN+U+rVV10 can choose the wrong magnetic order, or give one to a crystal that really has none."], "caution": "Some of these results are doubtful; see the notes after them.", "structure": {"cell": {"a": 10.08, "b": 2.85, "c": 6.614, "beta": 102.86}, "sites": [["Co", "2a", 0, 0, 0], ["Mn", "4i", 0.3341, 0, 0.6686], ["O", "4i", 0.0381, 0, 0.2905], ["O", "4i", 0.294, 0, 0.3728], ["O", "4i", 0.3746, 0, 0.9621]], "relaxed_in": "r²SCAN+U+rVV10 (U = 2.3 eV on Co and 1.7 eV on Mn)", "starting_structure": "a calculated one from the Alexandria database"}, "values": {"electron_mass_mₑ": 1.1, "electron_masses_by_direction_mₑ": {"along b": 0.71, "at 2° from a": 1.2, "at 2° from the normal to the ab plane": 2.4}, "electron_mass_within_layers_mₑ": 1.0, "electron_density_of_states_mass_mₑ": 1.2, "effective_density_of_conduction_states_at_300_K_per_cm3": 3.3e+19, "conduction_bottom_at": "near k = (1, 0.29, 0)", "distance_to_the_next_conduction_band_of_its_spin_eV": 0.26, "distance_to_the_conduction_bottom_of_the_other_spin_eV": 0.2, "hole_mass_mₑ": 2.9, "hole_masses_by_direction_mₑ": {"at 5° from the normal to the ab plane": 2.5, "at 5° from a": 2.9, "along b": 3.4}, "hole_mass_within_layers_mₑ": 2.9, "hole_density_of_states_mass_mₑ": 2.7, "effective_density_of_valence_states_at_300_K_per_cm3": 1.1e+20, "valence_top_at": "zone-boundary point k = (0, 0, 0.5)", "distance_to_the_next_valence_band_of_its_spin_eV": 0.07, "distance_to_the_valence_top_of_the_other_spin_eV": 0.23}, "ground_state": {"method": "r²SCAN+U+rVV10", "program": "dft", "energy_above_hull_meV_per_atom": 122, "magnetic_order": "ferromagnetic"}, "notes_on_the_results": {"notes": ["HSE06 puts the conduction bottom near k = (0, 0.52, 0), so the electrons' masses may differ from these.", "The gap of these bands, 1.41 eV, is well under HSE06's, 2.48, but HSE06 can overstate the gaps of such compounds, so either may be the nearer."]}, "run_times": {"this_property": ["r²SCAN+U+rVV10 single point with band energies, 5 runs (9 atoms, 640 k-points, spin-polarised): from 17 s (bands at 163 k-points) to 25 s (bands at 320 k-points) on 16 vCPUs (AMD EPYC), summing to 1.7 min.", "BoltzTraP2, band interpolation and Boltzmann transport (9 atoms, 8 bands, 685 irreducible k-points): 15 s on 4 vCPUs (AMD EPYC).", "Together these used 28 vCPU-minutes."]}}